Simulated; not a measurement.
{"formula": "Rb3FeS3", "space_group": "P2_1/c", "property": "relaxed structure and formation energy", "method": {"name": "r²SCAN+rVV10", "program": "dft", "known_error": "On compounds with a large volume per atom in our tests, it missed measured formation enthalpies by 0.06 eV per atom and volumes by 1.7% on average. Its competing phases and elements may have used any of our builds. Put on one zero, their energies agreed within 0.13 meV per atom in nine of ten, but about one magnetic run in fifty ended in another state."}, "notes": ["The hull is built from a list of measured and predicted phases of these elements, in the same method. Most of those were relaxed by a learned potential and then loosely by DFT, which in a few left the potential's cell as it was.", "In our tests the cohesive energies of 22 transition metals missed by 0.4 eV per atom on average, and a compound carries its elements' errors in proportion.", "A label such as Rb1 counts that element's sites, in the structure's order.", "The formation energy is relative to bcc Rb, ferromagnetic bcc Fe and orthorhombic S₈.", "Its gap is called direct or indirect in the zone of the magnetic cell, which is twice as large as the crystal's primitive cell and folds its bands.", "Without a U, the gap in r²SCAN+rVV10 of a compound with moments on an open d shell can be several times too narrow.", "r²SCAN+rVV10 can choose the wrong magnetic order, or give one to a crystal that really has none."], "structure": {"cell": {"a": 7.924, "b": 12.754, "c": 10.262, "beta": 127.07}, "sites": [["Rb", "4e", 0.1121, 0.1349, 0.4853], ["Rb", "4e", 0.1441, 0.0758, 0.8886], ["Rb", "4e", 0.3725, 0.6874, 0.578], ["Fe", "4e", 0.4379, 0.0557, 0.3491], ["S", "4e", 0.1509, 0.1602, 0.196], ["S", "4e", 0.3603, 0.6096, 0.883], ["S", "4e", 0.3815, 0.5531, 0.2553]], "relaxed_in": "r²SCAN+rVV10", "before_relaxation": {"source": "a calculated one from the Materials Project", "space_group": "P2_1/c", "cell": {"a": 7.979, "b": 13.011, "c": 10.455, "beta": 127.21}, "sites": [["Rb", "4e", 0.1163, 0.1336, 0.4802], ["Rb", "4e", 0.1442, 0.0744, 0.889], ["Rb", "4e", 0.3684, 0.6918, 0.5809], ["Fe", "4e", 0.4361, 0.0568, 0.3416], ["S", "4e", 0.1547, 0.1614, 0.1922], ["S", "4e", 0.3602, 0.6066, 0.8859], ["S", "4e", 0.3808, 0.5486, 0.2565]]}}, "values": {"formation_energy_eV_per_atom": -1.192, "energy_above_hull_meV_per_atom": 0, "cohesive_energy_eV_per_atom": 3.57, "band_gap_eV": 1.65, "gap_is_direct": false, "least_direct_gap_eV": 1.67, "density_g_per_cm3": 3.28, "volume_Å3_per_atom": 29.55, "magnetic_order": "antiferromagnetic", "kind_of_order_is_decided_in_this_method": true, "net_moment_μB_per_formula_unit": 0.0, "dimensions_of_bonding": 3, "is_polar": false, "nearest_neighbours_Å": {"Fe–S": 2.25, "Rb–S": 3.18}, "neighbours": {"Rb1": "5 S (1 at 3.18, 3 at 3.29 and 1 at 3.55 Å) [1 more S at 4.15 Å]", "Rb2": "6 S at 3.24 to 3.92 Å, 3 Rb (1 at 3.75, 1 at 3.87 and 1 at 3.90 Å) and 1 Fe at 3.81 Å", "Rb3": "7 S at 3.24 to 3.77 Å, 1 Fe at 3.49 Å and 1 Rb at 3.75 Å", "Fe": "4 S at 2.25 to 2.30 Å [FeS₄ tetrahedron, angles 99 to 114°]", "S1 and S3": "1 Fe at 2.25 to 2.26 Å and 7 Rb at 3.18 to 3.92 Å", "S2": "2 Fe at 2.28 and 2.30 Å (81° apart) and 4 Rb (2 at 3.24, 1 at 3.34 and 1 at 3.55 Å)"}, "shortest_distances_of_other_pairs_Å": {"Fe–Fe": 2.98}, "lowest_mixture_of_other_formulas": [{"formula": "Rb4Fe2S5", "space_group": "P-1", "share_of_atoms": 0.524, "formation_energy_eV_per_atom": -1.143, "structure_is_from": "the Materials Project"}, {"formula": "Rb9Fe2S7", "space_group": "P2_13", "share_of_atoms": 0.429, "formation_energy_eV_per_atom": -1.209, "structure_is_from": "the Materials Project"}, {"formula": "Rb2S2", "space_group": "P-62m", "share_of_atoms": 0.048, "formation_energy_eV_per_atom": -1.103, "structure_is_from": "the Materials Project"}], "energy_above_that_mixture_meV_per_atom": -22}, "notes_on_the_results": {"notes": ["DFT reaches this structure both by itself and after a learned potential has taken the relaxation's first steps. No distortion of lower symmetry was looked for, except any that an order of spins or orbitals brings, so the crystal may be unstable against one.", "Through its 4 S, Fe shares an edge with 1 Fe. That count leaves out Rb.", "Another structure of this formula, one from the Materials Project in space group Cmce, is level with the crystal, and has nearly the same volume."]}, "run_times": {"relaxation_and_ground_state": ["The learned potential PET-OMat, first guess at the structure, which DFT may not use (28 atoms): 9 s on 4 vCPUs (Intel Xeon).", "r²SCAN+rVV10 single point, 22 runs: from 12 s (28 atoms, 24 k-points, light settings) to 48 s (56 atoms, 36 k-points, spin-polarised) on 16 vCPUs (AMD EPYC), summing to 11 min.", "r²SCAN+rVV10 relaxation, 3 runs (spin-polarised): from 27 s (28 atoms, 12 k-points, 4 steps) to 67 s (28 atoms, 36 k-points, 6 steps) on 16 vCPUs (AMD EPYC), summing to 2.4 min.", "r²SCAN+rVV10 single point with band energies, 3 runs (56 atoms, 36 k-points, spin-polarised): from 2.0 min (bands at 27 k-points) to 3.9 min (bands at 46 k-points) on 16 vCPUs (AMD EPYC), summing to 9.0 min.", "Together these used 5.9 vCPU-hours."]}}